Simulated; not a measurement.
{"formula": "Zn", "space_group": "P6_3/mmc", "property": "the elastic constants, and the bulk, shear and Young's moduli", "method": {"name": "small strains, starting from the crystal as relaxed in revTPSS", "program": "VASP 6.6.1", "run_in": "revTPSS", "as_run": ["VASP strained the relaxed crystal, in revTPSS."], "by_quantity": ["bulk modulus: revTPSS, Hill's mean"], "in_general": "The cell is strained slightly along each independent direction, its atoms are relaxed, and the elastic constants are read from the stresses, in the ground state's own method and magnetic order. The moduli are Hill's means for a dense polycrystal at 0 K. They say how a perfect crystal gives at first, and nothing of when it yields or breaks. Our DFT code, VASP or ABINIT gives the forces and stresses, and our own scripts fit the constants to them. Outside our DFT code they also relax the atoms, and they correct VASP's stress for its cutoff."}, "notes": ["VASP strained the relaxed crystal, in revTPSS."], "structure": {"cell": {"a": 2.638, "c": 4.584}, "sites": [["Zn", "2c", "1/3", "2/3", 0.25]], "relaxed_in": "revTPSS", "starting_structure": "a measured one from the Crystallography Open Database"}, "values": {"bulk_modulus_in_GPa": 94, "shear_modulus_in_GPa": 42, "Young's_modulus_in_GPa": 109}, "notes_on_the_results": {"notes": ["Elastic constants in GPa (atoms relaxed under strains of about 2%, x along a and y in the plane of a and b): C₁₁ = 185, C₁₂ = 62.7, C₁₃ = 79.3, C₃₃ = 90.3, C₄₄ = 46.7.", "A polycrystal, by Hill's mean: bulk modulus 94.3 GPa, shear modulus 41.7 GPa, Young's modulus 109 GPa, Poisson's ratio 0.31."]}, "run_times": {"this_calculation": ["The learned potential PET-OMat, finite-difference Hessian to precondition DFT's relaxation, 4 runs (2 atoms): 1 to 8 s each on 4 vCPUs (Intel Xeon), summing to 18 s.", "VASP, revTPSS relaxation in a fixed cell for the elastic constants, 2 runs (2 atoms, 17,298 k-points, 1 step): 59 to 60 s each on 16 vCPUs (AMD EPYC).", "VASP, revTPSS relaxation in a fixed cell for the elastic constants, 2 runs (2 atoms, 17,298 k-points, 2 steps): 5.6 to 5.7 min each on 32 vCPUs (Intel Xeon).", "Together these used 6.6 vCPU-hours."]}}